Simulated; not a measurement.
{"series": "A molecule breaks one of a surface atom's bonds (the etchant: Cl₂; the proton's relay: none; the surface: Si(100)-(2×1), with one Cl on each dimer atom; the site: 1; the atom's end groups: Cl; the atom's bonds to the solid: 3; the reacting element: Sn; the kind of bond: one to the solid)", "what_changes": "the bond", "about": "These values are gathered from the members' own records, and the series may have further members that aren't given here. A pair of members is compared in the methods that have both. The methods disagree on it if two put it in opposite orders, each by more than any stated margin, and it's otherwise too close to tell if one is within that margin. Signs are counted likewise. A percentage is null where the mean size is within the margin. Agreement between methods doesn't show that they're right.", "quantities": [{"quantity": "the adsorption energy, in eV", "methods_and_checks": [{"for": ["to *Si (a back bond)"], "about": "Plane-wave PAW DFT on slabs in VASP 6.6.1, with no zero-point terms. A learned potential proposed the structures, r²SCAN+rVV10 converged them, and any other method is a single point on those. Where 17 saddles from the same search were set against experiments, mostly for small molecules on silicon and metals, r²SCAN+rVV10's energy from the gas was off by 0.38 eV on average (70% of their mean size), and too low in 16. Against seven measured activation energies of eliminations from silanes, halodisilanes and germanes in the gas, r²SCAN+rVV10 with zero-point terms was off by 0.18 eV on average (8%), and missed our mark on the changes between like reactions (0.28 eV off, or about 100% of their mean size). On those molecules ωB97M-V (7%) and CCSD(T) (5%) met our marks. The highest step of one atom's removal didn't predict the measured activation energies of eight whole etches of Si and SiO₂, and missed our mark. Three of those, all by halogens or their atoms, had a stage for which no path to a stable product was found, and the other five were off by 0.8 eV on average (about 80%). These checks, and any counts of repeated searches, are from calculations in our DFT code, another code. The quickest 26 of 28 steps that were searched afresh in both codes had the same sort of outcome, though in one a search found only a part of the path. Their r²SCAN+rVV10 barriers and other energies differed by a mean 0.018 eV (under 2%), and by at most 0.05 eV but for two reaction energies (0.13 and 0.28 eV), whose searches probably found different products. The other 2 weren't compared. RPBE has no dispersion term, so can put a state that dispersion binds, as it does a large adsorbed molecule, far too high. The methods' agreement is therefore also counted without it. A value “on a cluster” is a hybrid's on the slab, corrected to the named method on a cluster that is cut from it, and so isn't independent of that hybrid's."}, {"for": ["to *SiCl (a dimer bond)"], "about": "Plane-wave PAW DFT on slabs in VASP 6.6.1, with no zero-point terms. A learned potential proposed the structures, r²SCAN+rVV10 converged them, and any other method is a single point on those. Where 17 saddles from the same search were set against experiments, mostly for small molecules on silicon and metals, r²SCAN+rVV10's energy from the gas was off by 0.38 eV on average (70% of their mean size), and too low in 16. Against seven measured activation energies of eliminations from silanes, halodisilanes and germanes in the gas, r²SCAN+rVV10 with zero-point terms was off by 0.18 eV on average (8%), and missed our mark on the changes between like reactions (0.28 eV off, or about 100% of their mean size). On those molecules ωB97M-V (7%) and CCSD(T) (5%) met our marks. The highest step of one atom's removal didn't predict the measured activation energies of eight whole etches of Si and SiO₂, and missed our mark. Three of those, all by halogens or their atoms, had a stage for which no path to a stable product was found, and the other five were off by 0.8 eV on average (about 80%). These checks, and any counts of repeated searches, are from calculations in our DFT code, another code. The quickest 26 of 28 steps that were searched afresh in both codes had the same sort of outcome, though in one a search found only a part of the path. Their r²SCAN+rVV10 barriers and other energies differed by a mean 0.018 eV (under 2%), and by at most 0.05 eV but for two reaction energies (0.13 and 0.28 eV), whose searches probably found different products. The other 2 weren't compared. RPBE has no dispersion term, so can put a state that dispersion binds, as it does a large adsorbed molecule, far too high. The methods' agreement is therefore also counted without it."}], "members": [{"member": "to *Si (a back bond)", "note": "Its own record lists a doubt.", "r²SCAN+rVV10": -0.22, "HSE06-D3(BJ)": -0.2, "rev-vdW-DF2": -0.21, "RPBE": 0.09, "ωB97M-V on a cluster": -0.17}, {"member": "to *SiCl (a dimer bond)", "note": "Its own record lists a doubt. One of its states has no gap, and so no true spin state.", "r²SCAN+rVV10": -0.25, "HSE06-D3(BJ)": -0.23, "rev-vdW-DF2": -0.25, "RPBE": 0.13}], "agreement": {"margin": 0.03, "all methods but RPBE and ωB97M-V on a cluster": {"on_each_member's_sign": {"agree": 2, "disagree": 0}, "on_each_pair's_order": {"agree": 0, "disagree": 0, "too_close_to_tell": 1}}, "all methods": {"on_each_member's_sign": {"agree": 0, "disagree": 2}, "on_each_pair's_order": {"agree": 0, "disagree": 1}}, "HSE06-D3(BJ) against r²SCAN+rVV10": {"on_each_member's_sign": {"agree": 2, "disagree": 0}, "on_each_pair's_order": {"agree": 0, "disagree": 0, "too_close_to_tell": 1}, "mean_difference": 0.02, "mean_absolute_difference_as_percent_of_the_mean_size": 8.5, "mean_absolute_difference_in_changes_between_members_as_percent_of_their_mean_size": null}, "rev-vdW-DF2 against r²SCAN+rVV10": {"on_each_member's_sign": {"agree": 2, "disagree": 0}, "on_each_pair's_order": {"agree": 0, "disagree": 0, "too_close_to_tell": 1}, "mean_difference": 0.005, "mean_absolute_difference_as_percent_of_the_mean_size": 2.1, "mean_absolute_difference_in_changes_between_members_as_percent_of_their_mean_size": null}, "RPBE against r²SCAN+rVV10": {"on_each_member's_sign": {"agree": 0, "disagree": 2}, "on_each_pair's_order": {"agree": 0, "disagree": 0, "too_close_to_tell": 1}, "mean_difference": 0.345, "mean_absolute_difference_as_percent_of_the_mean_size": 146.8, "mean_absolute_difference_in_changes_between_members_as_percent_of_their_mean_size": null}}}, {"quantity": "the reaction energy, in eV", "methods_and_checks": [{"for": ["to *Si (a back bond)"], "about": "Plane-wave PAW DFT on slabs in VASP 6.6.1, with no zero-point terms. A learned potential proposed the structures, r²SCAN+rVV10 converged them, and any other method is a single point on those. Where 17 saddles from the same search were set against experiments, mostly for small molecules on silicon and metals, r²SCAN+rVV10's energy from the gas was off by 0.38 eV on average (70% of their mean size), and too low in 16. Against seven measured activation energies of eliminations from silanes, halodisilanes and germanes in the gas, r²SCAN+rVV10 with zero-point terms was off by 0.18 eV on average (8%), and missed our mark on the changes between like reactions (0.28 eV off, or about 100% of their mean size). On those molecules ωB97M-V (7%) and CCSD(T) (5%) met our marks. The highest step of one atom's removal didn't predict the measured activation energies of eight whole etches of Si and SiO₂, and missed our mark. Three of those, all by halogens or their atoms, had a stage for which no path to a stable product was found, and the other five were off by 0.8 eV on average (about 80%). These checks, and any counts of repeated searches, are from calculations in our DFT code, another code. The quickest 26 of 28 steps that were searched afresh in both codes had the same sort of outcome, though in one a search found only a part of the path. Their r²SCAN+rVV10 barriers and other energies differed by a mean 0.018 eV (under 2%), and by at most 0.05 eV but for two reaction energies (0.13 and 0.28 eV), whose searches probably found different products. The other 2 weren't compared. RPBE has no dispersion term, so can put a state that dispersion binds, as it does a large adsorbed molecule, far too high. The methods' agreement is therefore also counted without it. A value “on a cluster” is a hybrid's on the slab, corrected to the named method on a cluster that is cut from it, and so isn't independent of that hybrid's."}, {"for": ["to *SiCl (a dimer bond)"], "about": "Plane-wave PAW DFT on slabs in VASP 6.6.1, with no zero-point terms. A learned potential proposed the structures, r²SCAN+rVV10 converged them, and any other method is a single point on those. Where 17 saddles from the same search were set against experiments, mostly for small molecules on silicon and metals, r²SCAN+rVV10's energy from the gas was off by 0.38 eV on average (70% of their mean size), and too low in 16. Against seven measured activation energies of eliminations from silanes, halodisilanes and germanes in the gas, r²SCAN+rVV10 with zero-point terms was off by 0.18 eV on average (8%), and missed our mark on the changes between like reactions (0.28 eV off, or about 100% of their mean size). On those molecules ωB97M-V (7%) and CCSD(T) (5%) met our marks. The highest step of one atom's removal didn't predict the measured activation energies of eight whole etches of Si and SiO₂, and missed our mark. Three of those, all by halogens or their atoms, had a stage for which no path to a stable product was found, and the other five were off by 0.8 eV on average (about 80%). These checks, and any counts of repeated searches, are from calculations in our DFT code, another code. The quickest 26 of 28 steps that were searched afresh in both codes had the same sort of outcome, though in one a search found only a part of the path. Their r²SCAN+rVV10 barriers and other energies differed by a mean 0.018 eV (under 2%), and by at most 0.05 eV but for two reaction energies (0.13 and 0.28 eV), whose searches probably found different products. The other 2 weren't compared. RPBE has no dispersion term, so can put a state that dispersion binds, as it does a large adsorbed molecule, far too high. The methods' agreement is therefore also counted without it."}], "members": [{"member": "to *Si (a back bond)", "note": "Its own record lists a doubt.", "r²SCAN+rVV10": -1.64, "HSE06-D3(BJ)": -1.45, "rev-vdW-DF2": -1.53, "RPBE": -0.29, "ωB97M-V on a cluster": -1.54}, {"member": "to *SiCl (a dimer bond)", "note": "Its own record lists a doubt. One of its states has no gap, and so no true spin state. It's to the lowest product found. In the lowest product one of the etchant's atoms bridges two others.", "r²SCAN+rVV10": -2.03, "HSE06-D3(BJ)": -1.88, "rev-vdW-DF2": -1.89, "RPBE": -0.46}], "agreement": {"margin": 0.03, "all methods but RPBE and ωB97M-V on a cluster": {"on_each_member's_sign": {"agree": 2, "disagree": 0}, "on_each_pair's_order": {"agree": 1, "disagree": 0}}, "all methods": {"on_each_member's_sign": {"agree": 2, "disagree": 0}, "on_each_pair's_order": {"agree": 1, "disagree": 0}}, "HSE06-D3(BJ) against r²SCAN+rVV10": {"on_each_member's_sign": {"agree": 2, "disagree": 0}, "on_each_pair's_order": {"agree": 1, "disagree": 0}, "mean_difference": 0.17, "mean_absolute_difference_as_percent_of_the_mean_size": 9.3, "mean_absolute_difference_in_changes_between_members_as_percent_of_their_mean_size": 10.3}, "rev-vdW-DF2 against r²SCAN+rVV10": {"on_each_member's_sign": {"agree": 2, "disagree": 0}, "on_each_pair's_order": {"agree": 1, "disagree": 0}, "mean_difference": 0.125, "mean_absolute_difference_as_percent_of_the_mean_size": 6.8, "mean_absolute_difference_in_changes_between_members_as_percent_of_their_mean_size": 7.7}, "RPBE against r²SCAN+rVV10": {"on_each_member's_sign": {"agree": 2, "disagree": 0}, "on_each_pair's_order": {"agree": 1, "disagree": 0}, "mean_difference": 1.46, "mean_absolute_difference_as_percent_of_the_mean_size": 79.6, "mean_absolute_difference_in_changes_between_members_as_percent_of_their_mean_size": 56.4}}}]}